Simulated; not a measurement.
{"reaction": "[NiCl2]2 → 2 NiCl2", "what": "Splitting the dimer of nickel dichloride, in the gas", "about": "Each species is calculated as one uncharged molecule in vacuum, in its lowest form found, whatever its form in a real solid, liquid or vapour. Molecules are chosen to fill series, and some have never been made.", "series": ["Splitting the dimer of MCl2, in the gas", "Splitting the dimer of NiZ2, in the gas"], "method": {"program": "The DFT code, in Gaussian basis sets, with all electrons and scalar relativity (X2C).", "structures": "Shapes, conformers and spins were searched with the learned potential OrbMol-v2. The lowest few of each spin were then relaxed in PBE0-D3(BJ), which also gave the harmonic vibrations. That used x2c-TZVPPall on C and H, and the energies' basis on other atoms.", "energies": "Single points on those structures, each with a search for lower electronic states, in x2c-TZVPPall (quadruple zeta from K on) with added diffuse functions, and with no counterpoise correction. Open shells are unrestricted, and so is a singlet where that lowers it. Each species has the spin that is lowest in ωB97M-V, which is the main method. ωB97M(2) is a double hybrid. Its second-order term can fail badly for a partly filled d shell, above all in the first row.", "thermal_terms": "An ideal gas at 1 bar, of rigid rotors with PBE0-D3(BJ)'s unscaled harmonic vibrations. The entropy of modes under about 100 cm⁻¹ is damped by Grimme's formula. Only one conformer counts, so entropies and free energies of floppy molecules are rough. All the methods share these terms, and the spin–orbit shift.", "charges_and_bond_orders": "Intrinsic charges and spin populations come from the DFT code's own form of intrinsic atomic orbitals, and bond orders are Wiberg–Mayer indices in similar orbitals.", "spin_orbit_coupling": "Only degenerate radicals' first-order lowering is counted, from their PBE0 orbitals, or for a free atom from the DFT code's built-in PBE atom."}, "check_against_measurements": "This reaction counts as unchecked, as the check had too few cases like it. On 20 measured enthalpies of splitting dimers (halides of Li, Na, K, Al, Ga, In, Sn and Fe, and Al2Me6), ωB97M-V is off by a mean of 5 kJ/mol (3.1%), and passes the marks that were set beforehand.", "check_of_the_search": "Of 139 random reactions that were searched again, with 2.5 times the effort and other random starts, 0 of 263 species and 2 of 32 saddles came out over 4 kJ/mol lower. The largest fall in a barrier was 41 kJ/mol (13%). The reaction enthalpies moved by a mean of 0.1 kJ/mol (0.04%). That leaves out 1 whose repeat hadn't ended.", "doubts": ["Some of these results are doubtful; see the notes after them."], "products_less_reactants": {"enthalpy_at_298_K_kJ_per_mol": {"ωB97M-V": 129.8, "PBE0-D3(BJ)": 131.2, "r²SCAN-D4": 127.7, "ωB97M(2)": 130.5}, "agreement": "The 4 values agree on its sign. They span 3 kJ/mol, or 3% of ωB97M-V's.", "no_value": {"CCSD(T)": "A species has opposed spins, which this run wasn't set up to hold."}, "its_parts_kJ_per_mol": {"ωB97M-V electronic energy": 132.2, "spin–orbit shift": -0.4, "PBE0-D3(BJ) zero-point energy": -2.3, "heating to 298 K": 0.3}, "PBE0-D3(BJ)_entropy_at_298_K_J_per_mol_K": 146, "ωB97M-V_Gibbs_energy_at_1_bar_kJ_per_mol": {"298 K": 86, "500 K": 55, "700 K": 25}, "D3(BJ)_dispersion's_part_of_PBE0's_value_kJ_per_mol": 13.6}, "ceilings_on_the_rate": {"method": "A rough ceiling, as no path was searched: the equilibrium constant, times the rate at which the two products would rejoin if every collision of hard spheres 5 Å across did so, and at most kT/h. A barrier to rejoining, a change of spin or the need to line up makes the real rate lower, perhaps by powers of ten. It's the forward rate alone, in the high-pressure limit, so a small molecule at a reactor's pressure can be far slower, and a surface far faster. The rates aren't checked against measurements, and an error of 10 kJ/mol changes one 8-fold at 300 °C. The methods share their entropies, whose error can be tenfold too, and isn't in the spread.", "200 °C": {"log10_of_the_rate_per_s": {"ωB97M-V": 2.8, "PBE0-D3(BJ)": 2.7, "r²SCAN-D4": 3.0, "ωB97M(2)": 2.7}, "spread_across_methods_in_powers_of_ten": 0.4, "in_ωB97M-V": {"set_by": "the products' parting", "ΔH_kJ_per_mol": 128, "log10_of_the_prefactor_of_exp(−ΔH/RT)_per_s": 17.0}}, "300 °C": {"log10_of_the_rate_per_s": {"ωB97M-V": 5.3, "PBE0-D3(BJ)": 5.2, "r²SCAN-D4": 5.5, "ωB97M(2)": 5.2}, "spread_across_methods_in_powers_of_ten": 0.3, "in_ωB97M-V": {"set_by": "the products' parting", "ΔH_kJ_per_mol": 128, "log10_of_the_prefactor_of_exp(−ΔH/RT)_per_s": 16.9}}, "400 °C": {"log10_of_the_rate_per_s": {"ωB97M-V": 7.1, "PBE0-D3(BJ)": 7.0, "r²SCAN-D4": 7.2, "ωB97M(2)": 7.0}, "spread_across_methods_in_powers_of_ten": 0.3, "in_ωB97M-V": {"set_by": "the products' parting", "ΔH_kJ_per_mol": 127, "log10_of_the_prefactor_of_exp(−ΔH/RT)_per_s": 16.9}}}, "species": [{"species": "[NiCl2]2", "name": "nickel dichloride dimer", "formula": "Cl4Ni2", "spin": "singlet", "⟨S²⟩_in_ωB97M-V": 2.004, "spins_tried": ["singlet", "quintet"], "electronic_energies_of_other_low_spins_over_this_one_kJ_per_mol": {"quintet": {"ωB97M-V": 1.3, "PBE0-D3(BJ)": 1.8, "r²SCAN-D4": 2.7, "ωB97M(2)": 2.3}}, "starts_relaxed": {"by the learned potential": 54, "by DFT, until clearly higher": 6}, "in_PBE0-D3(BJ)": {"bonds_to_the_centre": [{"ligand": "Cl", "count": 2, "binds": "bridging", "distances_Å": {"Ni–Cl": [2.245, 2.246]}, "sum_of_those_bonds'_orders": 0.73, "ligand's_intrinsic_charge_e": -0.56}, {"ligand": "Cl", "count": 2, "distances_Å": {"Ni–Cl": 2.081}, "bond_order": 0.7, "relaxed_force_constant_N_per_m": 243, "ligand's_intrinsic_charge_e": -0.58}], "angles_degrees": {"Cl–Ni–Cl": [93, 129, 130]}, "distance_between_the_centres_Å": 3.09, "bond_order_between_the_centres": 0.0, "centre's_charge_e": {"intrinsic": 1.14, "Bader": 1.09}, "centre's_intrinsic_spin_population": -1.67, "dipole_moment_D": 0.06, "highest_filled_level_eV": -8.93, "orbital_gap_eV": 4.58, "zero_point_energy_kJ_per_mol": 14.9, "entropy_at_298_K_J_per_mol_K": 422, "strongest_harmonic_infrared_bands_[cm⁻¹,km/mol]": [[114, 12], [286, 21], [318, 44], [440, 213]], "atoms_Å": "Ni 0.000 0.000 0.000; Cl 1.162 -1.231 1.475; Cl -1.521 1.380 0.339; Ni 2.858 -1.175 0.005; Cl 1.707 0.081 -1.457; Cl 4.341 -2.591 -0.354"}}, {"species": "NiCl2", "name": "nickel dichloride", "formula": "Cl2Ni", "spin": "triplet", "⟨S²⟩_in_ωB97M-V": 2.007, "spins_tried": ["singlet", "triplet"], "electronic_energies_of_other_low_spins_over_this_one_kJ_per_mol": {"broken-symmetry singlet (a mixture of spins, with ⟨S²⟩ = 1.00 in ωB97M-V)": {"ωB97M-V": 66.2, "PBE0-D3(BJ)": 56.2, "r²SCAN-D4": 55.9, "ωB97M(2)": 49.9}}, "starts_relaxed": {"by the learned potential": 14, "by DFT, until clearly higher": 7}, "in_PBE0-D3(BJ)": {"bonds_to_the_centre": [{"ligand": "Cl", "count": 2, "distances_Å": {"Ni–Cl": 2.054}, "bond_order": 0.73, "relaxed_force_constant_N_per_m": 266, "ligand's_intrinsic_charge_e": -0.55}], "angles_degrees": {"Cl–Ni–Cl": [180]}, "centre's_charge_e": {"intrinsic": 1.11, "Bader": 1.05}, "centre's_intrinsic_spin_population": 1.67, "dipole_moment_D": 0.0, "highest_filled_level_eV": -9.29, "orbital_gap_eV": 4.77, "zero_point_energy_kJ_per_mol": 6.3, "entropy_at_298_K_J_per_mol_K": 284, "strongest_harmonic_infrared_bands_[cm⁻¹,km/mol]": [[526, 133]], "atoms_Å": "Ni 0.000 0.000 0.000; Cl -1.714 0.454 1.037; Cl 1.713 -0.454 -1.037"}}], "notes_on_the_results": {"doubts": ["In ωB97M-V, [NiCl2]2 is a mixture of spins (⟨S²⟩ is 2.00, against 0.00 for a pure singlet), and its energy isn't corrected for that.", "In ωB97M-V the quintet of [NiCl2]2 is only 1 kJ/mol higher, which is too little to be sure of its spin."], "remarks": ["The dimer is bridged by 2 Cl."]}, "run_times": ["search over shapes, conformers and spins, with the learned potential OrbMol-v2, 2 runs (3 to 6 atoms): 20 to 80 s each on 4 vCPUs (AMD EPYC).", "PBE0-D3(BJ) relaxations and vibrations, in the DFT code (6 atoms): 1,625 s on 16 vCPUs (AMD EPYC).", "single points in four functionals, with PBE0's charges and bond orders, in the DFT code, 4 runs (3 to 6 atoms): 54 to 936 s each on 4 vCPUs (AMD EPYC).", "PBE0-D3(BJ) relaxations and vibrations, in the DFT code (3 atoms): 970 s on 4 vCPUs (AMD EPYC).", "CCSD(T) in a triple-zeta basis, and MP2 in a quadruple-zeta one, in the DFT code (6 atoms): 348 s on 16 vCPUs (AMD EPYC).", "CCSD(T) in a triple-zeta basis, and MP2 in a quadruple-zeta one, in the DFT code, 2 runs (3 atoms): 91 to 153 s each on 4 vCPUs (AMD EPYC, Intel Xeon)."]}